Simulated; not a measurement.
{"subject": "MgZnO₂ with Ge on 3.12% of the Mg sites (6.6×10²⁰ cm⁻³)", "series": ["Dopants on 3.12% of the Mg sites of MgZnO₂ (6.6×10²⁰ cm⁻³)", "Ge on Mg in MgZnO₂"], "host": {"name": "MgZnO₂", "space_group": "Pmc2_1", "conventional_vectors_ang": {"a": [-3.265, 0.0, 0.0], "b": [0.0, 5.614, 0.0], "c": [0.0, 0.0, -5.153]}, "about": "Its lattice was relaxed beforehand in our DFT code, with r²SCAN. It's an ordered model of an alloy whose real crystals are usually disordered.", "conduction_edge_at": "Γ", "valence_edge_at": "Γ"}, "cell": {"about": "One neutral dopant in a periodic cell with the undoped lattice, so the dopants form an ordered array, all of them substitutional, with no pairs, clusters or compensating defects. It doesn't show whether so much can be dissolved, or how much of it would be active in a real sample. In particular, one neutral dopant can't form a negative DX centre by taking another's electron.", "formula": "Mg31Zn32O64Ge", "nearest_dopants_apart_ang": 12.2, "vectors_ang": [[6.529, 0.0, 10.305], [6.529, 0.0, -10.305], [6.529, 11.228, 0.0]]}, "structure": {"method": "r²SCAN in VASP 6.6.1 (our patched build), on a k-mesh of 3×3×3, through Γ, with our own optimiser. PBEsol first relaxed 6 starts with no symmetry in a cell of 64 atoms: the dopant on its site, with its neighbours moved out or in, with a bond broken in either of two ways, and shaken. r²SCAN then relaxed the lowest few there, each with the symmetry that it nearly had, and the best once more with no symmetry and a bond stretched. That search was repeated in a cell of 32 atoms, where free electrons cost more, and its best form, if new, was tried too. The lowest, and up to five others that might be lower at this concentration, were then relaxed in this cell. A form with less symmetry is taken only if it's lower by about 0.03 eV. In r²SCAN, a dopant whose valence differs from the replaced atom's began with a moment, and unless one is given lost it, or was lower without it. A hybrid's own relaxation, which wasn't run, might trap a carrier that this leaves free.", "known_error": "The search can miss a lower form for a dopant with two or more spare electrons. ", "site": "Mg site, beside 4 O", "point_group": "m", "keeps_the_site's_symmetry": true, "dopant's_move_ang": 0.14, "bonds_ang": ["O 1.943", "O 1.943", "O 1.958", "O 2.759"], "the_replaced_atom's_bonds_ang": ["O 1.957", "O 1.957", "O 1.967", "O 1.973"], "atoms_near_the_dopant_ang": ["Ge 0.000 0.000 0.000", "O 1.528 0.886 0.810", "O -1.527 0.886 0.810", "O 0.000 -1.764 0.848", "O 0.000 -0.015 -2.758", "Zn -1.657 0.948 -2.569", "Zn 1.657 0.948 -2.569", "Zn -1.619 -2.791 0.118", "Zn 1.619 -2.791 0.118", "Zn 1.609 2.807 0.124", "Zn -1.609 2.807 0.124", "Mg 3.239 0.031 0.166", "Mg -3.240 0.031 0.166", "Mg 0.000 -1.932 -2.618", "Zn 1.603 0.940 2.817", "Zn -1.603 0.940 2.817", "Mg 0.000 -1.871 2.826", "O 0.000 -0.016 3.425", "O 3.236 0.007 -1.807", "O -3.237 0.007 -1.807", "O 1.601 -2.783 -1.858", "O -1.601 -2.783 -1.858", "O -1.630 2.796 -1.849", "O 1.630 2.796 -1.849", "O -3.240 -1.849 0.722", "O 3.240 -1.849 0.722", "O 0.000 3.756 0.757"]}, "lattice_strain": {"method": "r²SCAN in VASP 6.6.1 (our patched build): the doped cell's stress, less the undoped cell's and corrected for the plane waves' cutoff and the forces left on its atoms, over the host's stiffness. This is the strain that would free the cell, to first order, averaged over the dopant's orientations. It includes the free carriers' own effect. The bands below are at the undoped lattice, and the gap's further change is the undoped host's under this strain, in r²SCAN.", "known_error": "Against measured lattices, for 17 dopants in Si, Ge, diamond, GaAs, GaSb and two oxides, the median error in the strain over the dopants' density was 0.25 Å³, or 9%, with every sign right, which passed our check. In those oxides, Nb's in SrTiO₃ was 1% too large, and Sn's in In₂O₃ 37% too small. It has no layered host.", "mean_linear_strain_percent": 0.112, "by_axis_percent": {"along a": -0.085, "along b": -0.07, "along c": 0.49}, "linear_strain_over_the_dopants'_density_ang3": 1.69, "gap's_further_change_eV": -0.018}, "bands": {"method": "Each method is a self-consistent run in VASP 6.6.1 (our patched build) on the structure above, with a Gaussian smearing of 0.08 eV and no spin–orbit coupling. Our own script unfolds its orbitals by projecting them on the host's Bloch states. A doped cell's band edge is where most of the weight of the host's edge state has gone, so the dopant's own states may lie in the gap beyond it. Where the dopant splits degenerate states, an edge or valley is the mean of those that fold onto one k-point of the cell. Changes are from the same cell with no dopant, and an edge's own shift is against the mean potential at the cores of the host's atoms beyond the dopant's neighbours. A share on an atom is that of the weight within all the atoms' spheres. Carriers count as free where over half of their orbital (or 35%, if that gives a whole number of them) lies on the host's few states nearest the edge, or nearly all on its nearest dozen, and the edge itself holds some. Two filled orbitals that share one such state evenly count as one. The plane waves reach 430 eV, with the PAW files Ge_d_GW, Mg_GW, O_GW and Zn_GW. The array folds host states near the conduction edge onto each other, and the dopant's self-consistent potential mixes them. The scattering potential is the root-mean-square matrix element between those that first become nearly level, about 0.78 eV from the edge and 0.56 Å⁻¹ apart, times the cell's volume. Where a second band is nearly level at the same wavevector, the mean includes the element with it too, which may be zero by symmetry. In the Born approximation the rate of scattering between them goes as its square. It isn't a mobility, and says nothing of scattering between other states. It's left out where the dopant mixes them strongly with further levels. Levels are from the doped cell's valence edge, and their ranges are over the k-points that were run. The dopant's own are the states with over a quarter of their weight on it, within the energies that were looked at.", "known_error": "Which of a dopant's carriers are bound, and its own levels, weren't checked against measurements, and one dopant in a cell can't be a mixture of charge states. Mo on 6.25% of In₂O₃'s In sites has no free electrons here in HSE06, though measured Mo-doped films have 2 to 5×10²⁰ cm⁻³. In our tests on F in ZnO and Al in Si, a cutoff of 620 eV with finer grids moved the meta-GGAs' change of gap, Fermi level and mass by at most 1%. For Al in 54 atoms of Si, a finer k-mesh moved HSE06's by 3%, 1% and under 1%. The array's shape matters. For 147 dopants in two shapes of cell, scaled to one concentration, r²SCAN's change of gap differed by a median of 0.012 eV (28% of it), and for one in ten by over 0.04 eV, or more than its own size.", "r²SCAN, a meta-GGA": {"k_mesh": "3×3×3, through Γ", "spin": "It was run without spin.", "outcome": "It gives no free carriers.", "undoped_gap_eV": 2.659, "gap_change_eV": 0.246, "conduction_edge": {"shift_eV": 0.215, "weight_kept_percent": 82, "on_the_dopant_percent": 7.3, "split_between": [{"shift_eV": -1.319, "weight_percent": 16}, {"shift_eV": 0.215, "weight_percent": 82}]}, "valence_edge": {"shift_eV": -0.032, "weight_kept_percent": 83, "on_the_dopant_percent": 0.0, "split_between": [{"shift_eV": -0.195, "weight_percent": 12}, {"shift_eV": 0.0, "weight_percent": 69}, {"shift_eV": 0.263, "weight_percent": 10}]}, "gap_between_the_cell's_filled_and_empty_bands_at_the_k_points_run_eV": 1.438, "conduction_band_at_the_level_that_one_electron_for_each_dopant_would_reach": {"slope_over_the_undoped_band's": 0.93, "with_only_the_seven_nearest_put_down_to_the_array": 0.92, "with_the_array's_own_slowing": 0.84, "weight_kept_percent": 88, "on_the_dopant_percent": 2.5, "mostly_in_its_shell": "p", "on_the_replaced_atom_when_undoped_percent": 0.3}, "scattering_potential_for_electrons_eV_ang3": 220.0, "impurity_bands_in_the_gap": [{"mean_eV": 0.21, "range_eV": [0.12, 0.3], "filled_percent": 100, "on_the_dopant_percent": 0, "on_its_neighbours_percent": 20, "can_hold_electrons": 4}, {"mean_eV": 1.45, "range_eV": [1.37, 1.47], "filled_percent": 100, "on_the_dopant_percent": 28, "on_its_neighbours_percent": 54, "can_hold_electrons": 2}], "dopant's_own_levels": [{"shell": "s", "lies": "in the gap", "mean_eV": 1.45, "range_eV": [1.37, 1.47], "filled_percent": 100, "on_the_dopant_percent": 28}], "energies_looked_at_eV": [-1.2, 6.4], "notes": ["The cell's own gap is narrower than that between these edges, since other states lie between them."]}, "TASK, a meta-GGA made for band gaps": {"k_mesh": "3×3×3, through Γ", "spin": "It was run without spin.", "outcome": "It gives no free carriers.", "undoped_gap_eV": 3.782, "gap_change_eV": 0.177, "conduction_edge": {"shift_eV": 0.149, "weight_kept_percent": 89, "on_the_dopant_percent": 3.9, "split_between": [{"shift_eV": -2.237, "weight_percent": 8}, {"shift_eV": 0.149, "weight_percent": 89}]}, "valence_edge": {"shift_eV": -0.028, "weight_kept_percent": 84, "on_the_dopant_percent": 0.0, "split_between": [{"shift_eV": -0.19, "weight_percent": 14}, {"shift_eV": 0.008, "weight_percent": 69}, {"shift_eV": 0.345, "weight_percent": 8}]}, "gap_between_the_cell's_filled_and_empty_bands_at_the_k_points_run_eV": 2.338, "conduction_band_at_the_level_that_one_electron_for_each_dopant_would_reach": {"slope_over_the_undoped_band's": 0.93, "with_only_the_seven_nearest_put_down_to_the_array": 0.92, "with_the_array's_own_slowing": 0.85, "weight_kept_percent": 89, "on_the_dopant_percent": 2.2, "mostly_in_its_shell": "p", "on_the_replaced_atom_when_undoped_percent": 0.3}, "scattering_potential_for_electrons_eV_ang3": 210.0, "impurity_bands_in_the_gap": [{"mean_eV": 0.28, "range_eV": [0.19, 0.38], "filled_percent": 100, "on_the_dopant_percent": 0, "on_its_neighbours_percent": 23, "can_hold_electrons": 4}, {"mean_eV": 1.61, "range_eV": [1.57, 1.62], "filled_percent": 100, "on_the_dopant_percent": 30, "on_its_neighbours_percent": 56, "can_hold_electrons": 2}], "dopant's_own_levels": [{"shell": "s", "lies": "in the gap", "mean_eV": 1.61, "range_eV": [1.57, 1.62], "filled_percent": 100, "on_the_dopant_percent": 30}], "energies_looked_at_eV": [-1.2, 7.5], "notes": ["The cell's own gap is narrower than that between these edges, since other states lie between them."]}, "LAK, a meta-GGA made for gaps and bonding": {"k_mesh": "3×3×3, through Γ", "spin": "It was run without spin.", "outcome": "It gives no free carriers.", "undoped_gap_eV": 2.854, "gap_change_eV": 0.237, "conduction_edge": {"shift_eV": 0.207, "weight_kept_percent": 83, "on_the_dopant_percent": 6.9, "split_between": [{"shift_eV": -1.424, "weight_percent": 15}, {"shift_eV": 0.207, "weight_percent": 83}]}, "valence_edge": {"shift_eV": -0.03, "weight_kept_percent": 84, "on_the_dopant_percent": 0.0, "split_between": [{"shift_eV": -0.188, "weight_percent": 14}, {"shift_eV": 0.006, "weight_percent": 68}, {"shift_eV": 0.285, "weight_percent": 9}]}, "gap_between_the_cell's_filled_and_empty_bands_at_the_k_points_run_eV": 1.545, "conduction_band_at_the_level_that_one_electron_for_each_dopant_would_reach": {"slope_over_the_undoped_band's": 0.93, "with_only_the_seven_nearest_put_down_to_the_array": 0.92, "with_the_array's_own_slowing": 0.85, "weight_kept_percent": 88, "on_the_dopant_percent": 2.4, "mostly_in_its_shell": "p", "on_the_replaced_atom_when_undoped_percent": 0.3}, "scattering_potential_for_electrons_eV_ang3": 220.0, "impurity_bands_in_the_gap": [{"mean_eV": 0.23, "range_eV": [0.13, 0.32], "filled_percent": 100, "on_the_dopant_percent": 0, "on_its_neighbours_percent": 21, "can_hold_electrons": 4}, {"mean_eV": 1.53, "range_eV": [1.46, 1.55], "filled_percent": 100, "on_the_dopant_percent": 29, "on_its_neighbours_percent": 53, "can_hold_electrons": 2}], "dopant's_own_levels": [{"shell": "s", "lies": "in the gap", "mean_eV": 1.53, "range_eV": [1.46, 1.55], "filled_percent": 100, "on_the_dopant_percent": 29}], "energies_looked_at_eV": [-1.2, 6.6], "notes": ["The cell's own gap is narrower than that between these edges, since other states lie between them."]}, "no_result": {"HSE06": "It wasn't run in this cell."}, "agreement": "The methods agree on the number of free carriers. At the undoped lattice the gap widens in r²SCAN, TASK and LAK."}, "run_times": ["PBEsol relaxation of a doped cell in VASP, 12 runs (32 to 64 atoms): 125 to 1,493 s each on 8 vCPUs (AMD EPYC, Intel Xeon).", "r²SCAN relaxation of a doped cell in VASP, 9 runs (32 to 128 atoms): 790 to 6,789 s each on 32 vCPUs (AMD EPYC, Intel Xeon).", "r²SCAN relaxation of a doped cell in VASP (32 atoms): 3,508 s on 16 vCPUs (AMD EPYC).", "r²SCAN bands of the doped cell in VASP (128 atoms): 1,785 s on 32 vCPUs (AMD EPYC).", "r²SCAN bands of the undoped cell in VASP (128 atoms): 1,549 s on 32 vCPUs (Intel Xeon).", "TASK bands of the doped cell in VASP (128 atoms): 1,790 s on 32 vCPUs (Intel Xeon).", "TASK bands of the undoped cell in VASP (128 atoms): 2,037 s on 32 vCPUs (AMD EPYC).", "LAK bands of the doped cell in VASP (128 atoms): 3,360 s on 32 vCPUs (AMD EPYC).", "LAK bands of the undoped cell in VASP (128 atoms): 1,264 s on 32 vCPUs (AMD EPYC).", "r²SCAN stress of the doped cell in VASP (128 atoms): 3,203 s on 32 vCPUs (AMD EPYC).", "r²SCAN stress of the undoped cell in VASP (128 atoms): 3,729 s on 32 vCPUs (AMD EPYC)."]}